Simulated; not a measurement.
{"film": "amorphous InGaZnO₄ of low density (5.24 g/cm³)", "defect": "an oxygen vacancy", "method": "Plane-wave PAW DFT in VASP 6.6.1, with the potentials In_d, Ga_d_GW, Zn, O and H, at 450 eV, in a periodic amorphous cell of about 72 metal atoms, made self-consistent at the one k-point (¼, ¼, ¼). Each run begins with a rough one in PBEsol, which in a charged cell gives a BRMIX warning, as it starts from neutral atoms. Every run is a single point at a structure that r²SCAN relaxed in our DFT code, in a cell that a learned potential had quenched. A defect's structure is a minimum from a search about one site. It needn't be the lowest there, nor its charge the stable one. The cell has one defect for about 100 O, and a uniform background cancels any charge. Its O are matched to the perfect film's by the least movement, which also names any vacant site, and a distance from the defect is from the nearest of that site and its H. The O K edge is the absorption of X-rays by one O's 1s electron, in the dipole approximation, as the mean of three polarisations. The cell is made self-consistent, without spin, with a whole 1s electron or half of one taken from that O and from the cell, in the meta-GGA r²SCAN or LAK. With that density held, the empty levels are found at four special k-points. A line's energy is its level, plus the cost in total energy of the whole hole in the same functional, plus one constant for each method, which puts crystalline ZnO's highest peak at 537.6 eV, the median of seven published spectra, which span 1.1 eV. Lines are Gaussians, 1 eV wide at half height, and there are no vibrations or excitations of a second electron. Everything is for 528 to 548 eV. The edge is where the cross-section first reaches 0.25 Mb, the mean energy is weighted by it, and a peak is a maximum that stands out by 3% of the highest. An initial-state shift is the depth of r²SCAN's 1s level with no hole, less the mean in the perfect cell. For that, the levels of the half of the atoms that lie furthest from the defect are aligned with the perfect cell's. The O is the hydroxyl's, or at a vacancy the one within 4 Å whose level the vacancy changes most, up or down. It's compared with the O at the same site of the perfect film. A film's spectrum would be the mean over all its O. In, Ga and Zn count as bonded to O within 2.65, 2.35 and 2.5 Å, and to H within 2.45, 2.2 and 2.25, and H to O within 1.3.", "film's_making": "The film is modelled by 8 cubic, periodic and stoichiometric cells of 168 atoms, with no surface and no hydrogen of their own. A learned potential cooled each from a melt, at 10 K/ps from 1,900 to 700 K, in a swollen box that it then released, which left it less dense, with wider voids. r²SCAN relaxed the cells to zero pressure, though a cube keeps a shear stress of about 1 GPa, and aged them: it put a vacancy (neutral, and +2) or a proton at each O, or a hydride beside each metal atom, relaxed, undid that and relaxed again, and kept any form that was over 0.04 eV lower with no O–O or metal–metal bond. A wider search can still find lower ones. A sputtered or ALD film isn't made so, and its structure may differ.", "known_errors": "At three sites in r²SCAN with a whole hole, a 3×3×3 mesh in place of the four k-points changed the cross-section by 1% on average, and moved the edge and peaks by at most 0.1 eV, though a faint peak can come or go. No larger cell was tried, and no second code has repeated a spectrum.", "lab_check": "Six measured peaks of crystalline β-Ga₂O₃, In₂O₃ and Mg(OH)₂ were compared with our nearest ones. On the scale that we had fixed beforehand, from the highest peaks of ZnO and MgO, r²SCAN's with a whole hole were 1.0 eV off on average, or 30% of the peaks' spacing, which misses our bar of 15%. That matched different peaks of MgO, so after seeing the spectra we set the scale here on ZnO alone. On it the miss is 0.5 eV (15%) with a whole hole in either functional, which is no fresh test. Half a hole does as well on the oxides, but gives no separate first peak in the hydroxide. The heights weren't checked, and we found no measured spectrum of a film like these or of a defect.", "series": "O K edges: oxygen vacancies in amorphous InGaZnO₄ of low density (5.24 g/cm³)", "cell": {"name": "cell 5, site 151", "atoms_with_no_defect": "In24 Ga24 Zn24 O96", "side_Å": 13.19, "film's_density_g/cm³": 5.24}, "charge": "0", "metals_about_the_vacant_site_in_the_perfect_film": "Ga2Zn", "atoms_within_4_Å_of_the_defect_or_described_below,_by_their_numbers_in_this_cell,_xyz_in_Å": "the vacant site: 0.00 0.00 0.00; Zn 70: 1.08 0.22 -1.04; Ga 42: 0.74 -0.07 1.36; O 94: -0.11 1.67 -1.71; Ga 25: -1.86 0.79 -1.57; O 96: -0.71 0.14 2.74; O 76: -2.17 1.85 -0.03; O 100: 1.27 -1.38 -2.18; O 108: 1.41 -1.44 2.53; O 153: 2.85 1.04 -1.19; O 131: 2.29 1.13 2.08; In 10: -0.63 3.27 -0.18; O 111: -3.15 -0.47 -1.00; O 137: -1.50 -0.64 -2.95; O 102: -0.49 -3.34 0.64; O 157: -0.10 3.02 1.98; O 163: 3.33 -1.40 0.26; In 23: -2.86 -0.03 2.48; Ga 44: -0.07 -1.76 -3.36; O 79: -2.27 -2.07 2.45; In 9: 3.82 0.82 0.60; In 8: 2.70 -2.58 -1.37", "about_this_form": ["The film doesn't go back once this defect is undone, so its changes include a lasting rearrangement."], "O": "atom 137", "is": "the most changed O within 4 Å", "neighbours_(and_how_many_O_each_metal_has)": "Ga at 1.86 Å (4 O), Ga at 2.02 Å (5 O), In at 2.24 Å (6 O), In at 2.37 Å (5 O)", "from_the_defect_Å": 3.37, "in_the_perfect_film": "Ga at 1.91 Å (4 O), Ga at 1.91 Å (4 O), In at 2.33 Å (5 O), In at 2.42 Å (6 O)", "moved_from_there_Å": 0.32, "initial-state_shift_in_r²SCAN_eV": -0.17, "of_which_the_change_from_the_perfect_film_eV": -0.79, "absorption_in_the_perfect_film": {"cross-section_in_Mb_at_every_0.5_eV_from_528_eV": {"r²SCAN, whole hole": "0.00 0.00 0.00 0.00 0.00 0.00 0.00 0.02 0.09 0.25 0.59 0.96 1.15 1.16 1.03 0.98 0.96 0.83 0.70 0.72 0.74 0.73 0.75 0.70 0.66 0.59 0.52 0.46 0.42 0.36 0.31 0.31 0.31 0.26 0.25 0.28 0.30 0.30 0.30 0.32 0.36", "r²SCAN, half a hole": "0.00 0.00 0.00 0.00 0.00 0.00 0.02 0.06 0.14 0.29 0.53 0.79 0.99 1.05 1.03 1.05 0.99 0.90 0.93 1.00 0.98 1.03 1.01 0.90 0.82 0.76 0.70 0.66 0.57 0.47 0.45 0.42 0.34 0.31 0.33 0.34 0.34 0.33 0.35 0.39 0.39", "LAK, whole hole": "0.00 0.00 0.00 0.00 0.00 0.00 0.00 0.03 0.10 0.28 0.61 0.93 1.12 1.13 1.03 0.98 0.93 0.77 0.65 0.69 0.69 0.67 0.69 0.67 0.63 0.57 0.51 0.48 0.43 0.36 0.31 0.32 0.30 0.26 0.25 0.28 0.29 0.29 0.29 0.32 0.35"}, "peaks_in_eV_(and_Mb)": {"r²SCAN, whole hole": "534.3 (1.18), 538.9 (0.75)", "r²SCAN, half a hole": "534.4 (1.05), 538.7 (1.05)", "LAK, whole hole": "534.3 (1.15), 537.7 (0.71)"}, "edge_eV": {"r²SCAN, whole hole": 532.5, "r²SCAN, half a hole": 532.39, "LAK, whole hole": 532.45}, "mean_energy_eV": {"r²SCAN, whole hole": 538.38, "r²SCAN, half a hole": 538.74, "LAK, whole hole": 538.37}}, "absorption_with_the_defect": {"cross-section_in_Mb_at_every_0.5_eV_from_528_eV": {"r²SCAN, whole hole": "0.00 0.00 0.00 0.00 0.00 0.01 0.03 0.07 0.18 0.45 0.77 0.99 0.92 0.78 0.77 0.72 0.69 0.75 0.76 0.76 0.77 0.70 0.65 0.65 0.66 0.72 0.78 0.75 0.62 0.46 0.41 0.42 0.40 0.37 0.34 0.32 0.30 0.30 0.29 0.27 0.27", "r²SCAN, half a hole": "0.00 0.00 0.00 0.00 0.01 0.02 0.05 0.11 0.24 0.44 0.72 0.89 0.87 0.85 0.79 0.73 0.77 0.78 0.78 0.88 0.95 0.86 0.77 0.72 0.78 0.91 1.04 1.03 0.81 0.62 0.56 0.54 0.51 0.46 0.43 0.40 0.38 0.36 0.33 0.32 0.31", "LAK, whole hole": "0.00 0.00 0.00 0.00 0.00 0.01 0.03 0.07 0.21 0.47 0.77 0.96 0.89 0.79 0.78 0.69 0.65 0.71 0.73 0.72 0.69 0.62 0.60 0.61 0.62 0.69 0.77 0.74 0.60 0.47 0.42 0.43 0.41 0.37 0.33 0.31 0.29 0.29 0.28 0.26 0.27"}, "peaks_in_eV_(and_Mb)": {"r²SCAN, whole hole": "533.6 (1.00), 537.8 (0.77), 541.1 (0.78)", "r²SCAN, half a hole": "533.6 (0.90), 537.9 (0.95), 541.2 (1.07)", "LAK, whole hole": "533.6 (0.97), 536.9 (0.73), 541.1 (0.78)"}, "edge_eV": {"r²SCAN, whole hole": 532.16, "r²SCAN, half a hole": 532.03, "LAK, whole hole": 532.1}, "mean_energy_eV": {"r²SCAN, whole hole": 538.72, "r²SCAN, half a hole": 539.06, "LAK, whole hole": 538.7}}, "change_from_the_perfect_film_eV": {"edge": {"r²SCAN, whole hole": -0.34, "r²SCAN, half a hole": -0.37, "LAK, whole hole": -0.35}, "mean energy": {"r²SCAN, whole hole": 0.34, "r²SCAN, half a hole": 0.32, "LAK, whole hole": 0.33}}, "run_times": ["r²SCAN ground state, with core levels and field gradients, in VASP, 2 runs (167 to 168 atoms): 764 to 807 s each on 16 vCPUs (AMD EPYC, Intel Xeon).", "r²SCAN single point with a core hole, and its absorption at that density, in VASP, 2 runs (167 to 168 atoms): 2,574 to 3,521 s each on 16 vCPUs (AMD EPYC, Intel Xeon).", "r²SCAN single point with half a core hole, and its absorption at that density, in VASP, 2 runs (167 to 168 atoms): 2,347 to 2,899 s each on 16 vCPUs (AMD EPYC).", "LAK single point with a core hole, and its absorption at that density, in VASP, 2 runs (167 to 168 atoms): 1,557 to 3,905 s each on 16 vCPUs (AMD EPYC, Intel Xeon).", "LAK ground state, with core levels and field gradients, in VASP, 2 runs (167 to 168 atoms): 759 to 965 s each on 16 vCPUs (AMD EPYC)."]}